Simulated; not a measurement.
{"material": "amorphous P₂Si₂O₉ on Ge", "family": "amorphous insulators on silicon, germanium and other cubic channels", "design": {"channel": "Ge", "host": "Si", "guest": "P", "share": 0.5, "nitrogen": 0}, "what": "one periodic stack of amorphous P₂Si₂O₉ and Ge(001), with two interfaces", "formula": "Ge88O115P22Si22", "method": "A stack is periodic, with two abrupt interfaces on Ge(001), and has no native oxide, interlayer, hydrogen or fixed charge. The insulator has just enough extra anions to take the electrons of the faces' cut bonds. The insulator was melted and quenched between the faces by the learned potential PET-MAD, with every mass set to 25 u, under restraints that keep the channel whole, its back bonds free of anions, the anions apart and the film unpolarised. Then r²SCAN relaxed it for up to about eight steps at one k-point, with the channel's inner planes held, and lined up the two sides by the potentials at their atoms. The insulator's edges are medians over 6 cells of the glass alone, which PET-MAD quenched and r²SCAN relaxed. They are from PBE0 with 1/ε∞ of exact exchange, in one snapshot of PET-MAD's zero-point and 300 K vibrations. The channel's edges are HSE06's at r²SCAN's lattice, with the valence edge raised as spin–orbit coupling raises r²SCAN's. The code is our DFT code, but for the channel's lattice and spin–orbit shift and the glass's ε∞, which are VASP's.", "check_against_measurements": {"summary": "This method failed its check, against internal photoemission from one group on 12 channels and photoemission from seven groups on silicon. Between channels, a change in the insulator's conduction edge over the channel's valence edge was 0.68 eV off (root mean square), where 0.5 was allowed and predicting no change gives 0.70. A change of insulator was 0.69 eV off for electrons, against 0.64, and 0.87 for holes, against 0.92. Without silica, both were about twice as far off as predicting no change. Against internal photoemission, the conduction edges of insulators other than silica lay 0.5 eV too low on silicon, on average, and 0.5 eV too high on germanium. Barriers for holes were 0.7 eV too high on average, and Al₂O₃'s and HfO₂'s on silicon 0.9 to 2.3 eV too high. Nine of the alloy channels weren't compared, SiGe among them. The channel's gap, which the barrier for electrons subtracts, is unchecked, as are the density, the permittivity and the bonds.", "properties": {}}, "caveats": ["The potential feels no long-range field, and it sets where the ions near the interface end up, and so the interface's dipole. Melting eight pairs again in r²SCAN moved their mean barriers by up to 0.7 eV, and the standard errors leave that out.", "A stack has a gap if r²SCAN gives it over 0.3 eV at its one k-point. The others are averaged in, and the mean is unsound if they are the majority.", "By our own rule, a cell is partly crystallised if its cations' strongest Bragg peak is over half a perfect crystal's. Glassy ones have 0.15 to 0.4 of it, and some lie between.", "The hybrid's gaps of these glasses can miss those of real films by about 2 eV either way. Silica's is 9.9 eV against a measured 8.9 (Afanas'ev and Stesmans, 2000)."], "this_stack": {"electron_barrier_ev": 3.773, "hole_barrier_ev": 4.814, "r2scan_gap_at_one_k_point_ev": 0.588}, "mean_of_all_stacks": {"electron_barrier_ev": 4.149, "hole_barrier_ev": 4.437, "percent_with_a_gap": 70.0}, "partly_crystallised": false, "strongest_bragg_peak_of_the_cations": 0.224, "mean_atom_of_the_channel_faces": {"bonds_to_insulator_anions": 2.25, "bonds_to_insulator_cations": 0.0, "bonds_along_the_face": 0.0, "share_with_under_four_bonds": 0.062}, "largest_force_left_ev_angstrom": 0.313, "quench_ps": 14.1, "structure_from_learned_potential": {"lattice_angstrom": [[11.361, 0.0, 0.0], [0.0, 11.361, 0.0], [0.0, 0.0, 33.748]], "sites_fractional": [["Ge", 0.9769, 0.9606, 0.4213], ["Ge", 0.281, 0.2981, 0.4523], ["Ge", 0.971, 0.4887, 0.4199], ["Ge", 0.2557, 0.7269, 0.4224], ["Ge", 0.5084, 0.0236, 0.4189], ["Ge", 0.726, 0.2173, 0.4271], ["Ge", 0.5009, 0.4756, 0.4142], ["Ge", 0.7767, 0.758, 0.4218], ["Ge", 0.1327, 0.3592, 0.3878], ["Ge", 0.3558, 0.1465, 0.3856], ["Ge", 0.1299, 0.8671, 0.3804], ["Ge", 0.3872, 0.6216, 0.3768], ["Ge", 0.6327, 0.3539, 0.3763], ["Ge", 0.8765, 0.12, 0.3836], ["Ge", 0.6239, 0.8713, 0.3829], ["Ge", 0.8811, 0.6307, 0.3743], ["Ge", 0.0028, 0.2489, 0.3403], ["Ge", 0.2532, 0.004, 0.3392], ["Ge", 0.0063, 0.753, 0.3348], ["Ge", 0.2447, 0.4955, 0.3396], ["Ge", 0.4938, 0.2422, 0.3367], ["Ge", 0.7497, 0.9984, 0.3392], ["Ge", 0.5047, 0.753, 0.3369], ["Ge", 0.7498, 0.4978, 0.337], ["Ge", 0.125, 0.125, 0.2946], ["Ge", 0.375, 0.375, 0.2946], ["Ge", 0.125, 0.625, 0.2946], ["Ge", 0.375, 0.875, 0.2946], ["Ge", 0.625, 0.125, 0.2946], ["Ge", 0.875, 0.375, 0.2946], ["Ge", 0.625, 0.625, 0.2946], ["Ge", 0.875, 0.875, 0.2946], ["Ge", 0.0, 0.0, 0.2525], ["Ge", 0.25, 0.25, 0.2525], ["Ge", 0.0, 0.5, 0.2525], ["Ge", 0.25, 0.75, 0.2525], ["Ge", 0.5, 0.0, 0.2525], ["Ge", 0.75, 0.25, 0.2525], ["Ge", 0.5, 0.5, 0.2525], ["Ge", 0.75, 0.75, 0.2525], ["Ge", 0.125, 0.375, 0.2104], ["Ge", 0.375, 0.125, 0.2104], ["Ge", 0.125, 0.875, 0.2104], ["Ge", 0.375, 0.625, 0.2104], ["Ge", 0.625, 0.375, 0.2104], ["Ge", 0.875, 0.125, 0.2104], ["Ge", 0.625, 0.875, 0.2104], ["Ge", 0.875, 0.625, 0.2104], ["Ge", 0.0, 0.25, 0.1683], ["Ge", 0.25, 0.0, 0.1683], ["Ge", 0.0, 0.75, 0.1683], ["Ge", 0.25, 0.5, 0.1683], ["Ge", 0.5, 0.25, 0.1683], ["Ge", 0.75, 0.0, 0.1683], ["Ge", 0.5, 0.75, 0.1683], ["Ge", 0.75, 0.5, 0.1683], ["Ge", 0.125, 0.125, 0.1262], ["Ge", 0.375, 0.375, 0.1262], ["Ge", 0.125, 0.625, 0.1262], ["Ge", 0.375, 0.875, 0.1262], ["Ge", 0.625, 0.125, 0.1262], ["Ge", 0.875, 0.375, 0.1262], ["Ge", 0.625, 0.625, 0.1262], ["Ge", 0.875, 0.875, 0.1262], ["Ge", 0.9999, 0.0053, 0.0868], ["Ge", 0.2438, 0.2478, 0.0822], ["Ge", 0.9934, 0.5033, 0.0809], ["Ge", 0.2559, 0.7503, 0.0853], ["Ge", 0.4977, 0.0029, 0.0828], ["Ge", 0.744, 0.2539, 0.0858], ["Ge", 0.5045, 0.501, 0.0832], ["Ge", 0.7498, 0.7457, 0.083], ["Ge", 0.1151, 0.3709, 0.0376], ["Ge", 0.361, 0.1164, 0.0398], ["Ge", 0.1438, 0.8943, 0.0493], ["Ge", 0.3893, 0.6378, 0.0425], ["Ge", 0.6338, 0.3803, 0.0405], ["Ge", 0.8897, 0.1506, 0.0473], ["Ge", 0.6282, 0.8778, 0.0416], ["Ge", 0.8555, 0.6136, 0.0357], ["Ge", 0.9982, 0.2873, 0.9783], ["Ge", 0.2667, 0.9706, 0.9867], ["Ge", 0.9995, 0.7721, 0.0167], ["Ge", 0.2714, 0.4948, 0.0073], ["Ge", 0.471, 0.2757, 0.006], ["Ge", 0.7834, 0.9976, 0.0098], ["Ge", 0.495, 0.7784, 0.9928], ["Ge", 0.7583, 0.4409, 0.9802], ["O", 0.8269, 0.2566, 0.6331], ["O", 0.8728, 0.3233, 0.8218], ["O", 0.1715, 0.122, 0.5577], ["O", 0.8743, 0.5303, 0.8935], ["O", 0.3426, 0.206, 0.8922], ["P", 0.1461, 0.5322, 0.4818], ["O", 0.4101, 0.2543, 0.5722], ["O", 0.6729, 0.2882, 0.8554], ["O", 0.3979, 0.4052, 0.4438], ["O", 0.0324, 0.1807, 0.8435], ["O", 0.7664, 0.2573, 0.4759], ["O", 0.6214, 0.1087, 0.4404], ["O", 0.2454, 0.3434, 0.7412], ["O", 0.8942, 0.9088, 0.8062], ["O", 0.3978, 0.4108, 0.9981], ["O", 0.4497, 0.6249, 0.6462], ["Si", 0.2369, 0.1313, 0.6702], ["O", 0.9694, 0.3339, 0.9287], ["O", 0.9212, 0.1491, 0.692], ["O", 0.812, 0.3385, 0.7018], ["O", 0.1683, 0.5927, 0.5191], ["O", 0.9491, 0.7292, 0.7587], ["Si", 0.5773, 0.4109, 0.7507], ["O", 0.3604, 0.8482, 0.9802], ["Si", 0.7382, 0.3666, 0.8218], ["O", 0.0852, 0.454, 0.8752], ["O", 0.9249, 0.9116, 0.9912], ["O", 0.8562, 0.3224, 0.9987], ["O", 0.6665, 0.5047, 0.588], ["Si", 0.6212, 0.7845, 0.9028], ["O", 0.0322, 0.5416, 0.9477], ["O", 0.4919, 0.5035, 0.7773], ["O", 0.5835, 0.3138, 0.5212], ["O", 0.0751, 0.7645, 0.6297], ["O", 0.7707, 0.0453, 0.5545], ["P", 0.1786, 0.0464, 0.4643], ["P", 0.7343, 0.5306, 0.4645], ["O", 0.8088, 0.8275, 0.5301], ["O", 0.3325, 0.235, 0.6782], ["O", 0.4398, 0.8855, 0.799], ["O", 0.4591, 0.6004, 0.9118], ["O", 0.0252, 0.0085, 0.7603], ["Si", 0.7988, 0.6049, 0.8613], ["P", 0.3312, 0.3655, 0.5778], ["Si", 0.3422, 0.5363, 0.6497], ["O", 0.4543, 0.23, 0.9547], ["O", 0.3058, 0.0079, 0.6663], ["P", 0.6673, 0.216, 0.8939], ["P", 0.2095, 0.7377, 0.8192], ["O", 0.6453, 0.7457, 0.6353], ["O", 0.2288, 0.2506, 0.9555], ["O", 0.551, 0.1371, 0.888], ["O", 0.2459, 0.5605, 0.9592], ["O", 0.3321, 0.0527, 0.9447], ["O", 0.6094, 0.8912, 0.5593], ["O", 0.0531, 0.9949, 0.468], ["O", 0.8791, 0.5595, 0.7207], ["O", 0.5103, 0.8219, 0.8741], ["O", 0.1072, 0.7155, 0.9819], ["P", 0.5294, 0.7967, 0.5406], ["Si", 0.7817, 0.4757, 0.6988], ["O", 0.9255, 0.9789, 0.9185], ["O", 0.4586, 0.9626, 0.467], ["Si", 0.004, 0.9977, 0.9582], ["O", 0.2395, 0.0053, 0.4272], ["O", 0.8719, 0.1284, 0.7926], ["O", 0.1351, 0.9489, 0.9571], ["O", 0.4119, 0.8579, 0.7202], ["O", 0.7504, 0.5038, 0.8317], ["Si", 0.1959, 0.4751, 0.8481], ["P", 0.9601, 0.2231, 0.8108], ["O", 0.0058, 0.2504, 0.5842], ["Si", 0.7245, 0.3272, 0.515], ["O", 0.8744, 0.8623, 0.4417], ["O", 0.0294, 0.2836, 0.7756], ["O", 0.2553, 0.9859, 0.4993], ["O", 0.2369, 0.7859, 0.682], ["O", 0.4393, 0.8469, 0.642], ["O", 0.2076, 0.1563, 0.7833], ["O", 0.4428, 0.2075, 0.825], ["O", 0.3159, 0.79, 0.4685], ["O", 0.3904, 0.0148, 0.8617], ["O", 0.3776, 0.2318, 0.4906], ["O", 0.006, 0.3481, 0.6655], ["O", 0.883, 0.6936, 0.8362], ["O", 0.7654, 0.5222, 0.6543], ["Si", 0.4457, 0.3001, 0.5244], ["P", 0.8905, 0.004, 0.7708], ["P", 0.5275, 0.5819, 0.8126], ["O", 0.8406, 0.7753, 0.6686], ["O", 0.5619, 0.7315, 0.5052], ["P", 0.7608, 0.9172, 0.5566], ["O", 0.3182, 0.4683, 0.8745], ["O", 0.4824, 0.3234, 0.7313], ["O", 0.0877, 0.7943, 0.8173], ["O", 0.8225, 0.6631, 0.6025], ["O", 0.1502, 0.6906, 0.9075], ["P", 0.7771, 0.5328, 0.6081], ["O", 0.6719, 0.2853, 0.9303], ["O", 0.1891, 0.4017, 0.4798], ["O", 0.1597, 0.1661, 0.6311], ["O", 0.5836, 0.7697, 0.949], ["O", 0.2814, 0.814, 0.8488], ["Si", 0.947, 0.7764, 0.8043], ["O", 0.191, 0.6096, 0.8304], ["Si", 0.8767, 0.3102, 0.5924], ["O", 0.2431, 0.9525, 0.7587], ["O", 0.764, 0.1193, 0.8898], ["P", 0.1321, 0.2044, 0.5876], ["O", 0.0684, 0.5425, 0.761], ["O", 0.367, 0.4233, 0.5379], ["O", 0.1967, 0.5936, 0.4426], ["O", 0.7727, 0.6596, 0.4653], ["O", 0.2747, 0.7417, 0.7787], ["Si", 0.1748, 0.2944, 0.7786], ["O", 0.6038, 0.5258, 0.4527], ["O", 0.7474, 0.471, 0.5053], ["O", 0.6639, 0.3469, 0.7821], ["Si", 0.7845, 0.0023, 0.9176], ["P", 0.1368, 0.6345, 0.9462], ["O", 0.2122, 0.5952, 0.6482], ["O", 0.7898, 0.8815, 0.6036], ["Si", 0.5094, 0.7356, 0.6243], ["P", 0.3609, 0.9005, 0.4893], ["P", 0.7824, 0.7716, 0.6304], ["O", 0.535, 0.4872, 0.85], ["O", 0.614, 0.6734, 0.8053], ["P", 0.4285, 0.5472, 0.8742], ["O", 0.362, 0.4444, 0.6125], ["O", 0.0626, 0.6656, 0.6981], ["O", 0.1706, 0.1787, 0.4687], ["O", 0.6956, 0.6728, 0.8855], ["O", 0.2102, 0.3776, 0.8152], ["Si", 0.349, 0.8623, 0.7626], ["O", 0.886, 0.4555, 0.5964], ["O", 0.4117, 0.6313, 0.8349], ["Si", 0.3483, 0.877, 0.6765], ["O", 0.3561, 0.4644, 0.6896], ["O", 0.7349, 0.0347, 0.9614], ["O", 0.4847, 0.7225, 0.5769], ["P", 0.9066, 0.2659, 0.6742], ["O", 0.6552, 0.4897, 0.7212], ["P", 0.1395, 0.708, 0.6612], ["Si", 0.4134, 0.8807, 0.8462], ["P", 0.332, 0.1876, 0.9393], ["O", 0.7137, 0.8935, 0.8995], ["O", 0.7977, 0.2915, 0.5533], ["Si", 0.9883, 0.4621, 0.9098], ["Si", 0.1554, 0.061, 0.7523], ["P", 0.9947, 0.616, 0.7354], ["O", 0.811, 0.4592, 0.4345], ["O", 0.7994, 0.9777, 0.7425], ["O", 0.2007, 0.3331, 0.5838], ["O", 0.0105, 0.5259, 0.47], ["O", 0.9955, 0.1311, 0.974], ["O", 0.4063, 0.8711, 0.5314], ["P", 0.4325, 0.1456, 0.8624], ["O", 0.1563, 0.1158, 0.7088], ["Si", 0.3533, 0.3376, 0.7106]]}, "structure_after_r2scan": {"lattice_angstrom": [[11.361, 0.0, 0.0], [0.0, 11.361, 0.0], [0.0, 0.0, 33.748]], "sites_fractional": [["Ge", 0.97, 0.9642, 0.419], ["Ge", 0.2558, 0.3233, 0.4503], ["Ge", 0.9574, 0.4956, 0.4189], ["Ge", 0.2442, 0.7348, 0.4173], ["Ge", 0.496, 0.0316, 0.4163], ["Ge", 0.7162, 0.2205, 0.4245], ["Ge", 0.4908, 0.4803, 0.4111], ["Ge", 0.7679, 0.7623, 0.4198], ["Ge", 0.1227, 0.368, 0.3884], ["Ge", 0.3461, 0.1536, 0.383], ["Ge", 0.1232, 0.8737, 0.3781], ["Ge", 0.3837, 0.6301, 0.3754], ["Ge", 0.6231, 0.3554, 0.375], ["Ge", 0.869, 0.1224, 0.383], ["Ge", 0.6147, 0.8767, 0.3832], ["Ge", 0.8731, 0.6355, 0.3731], ["Ge", 0.001, 0.2477, 0.3402], ["Ge", 0.2544, 0.0047, 0.3377], ["Ge", 0.0041, 0.7527, 0.3339], ["Ge", 0.2439, 0.4962, 0.3395], ["Ge", 0.4909, 0.2379, 0.3348], ["Ge", 0.7465, 0.9974, 0.3387], ["Ge", 0.5055, 0.7559, 0.3354], ["Ge", 0.7469, 0.4965, 0.3364], ["Ge", 0.125, 0.125, 0.2946], ["Ge", 0.375, 0.375, 0.2946], ["Ge", 0.125, 0.625, 0.2946], ["Ge", 0.375, 0.875, 0.2946], ["Ge", 0.625, 0.125, 0.2946], ["Ge", 0.875, 0.375, 0.2946], ["Ge", 0.625, 0.625, 0.2946], ["Ge", 0.875, 0.875, 0.2946], ["Ge", 0.0, 0.0, 0.2525], ["Ge", 0.25, 0.25, 0.2525], ["Ge", 0.0, 0.5, 0.2525], ["Ge", 0.25, 0.75, 0.2525], ["Ge", 0.5, 0.0, 0.2525], ["Ge", 0.75, 0.25, 0.2525], ["Ge", 0.5, 0.5, 0.2525], ["Ge", 0.75, 0.75, 0.2525], ["Ge", 0.125, 0.375, 0.2104], ["Ge", 0.375, 0.125, 0.2104], ["Ge", 0.125, 0.875, 0.2104], ["Ge", 0.375, 0.625, 0.2104], ["Ge", 0.625, 0.375, 0.2104], ["Ge", 0.875, 0.125, 0.2104], ["Ge", 0.625, 0.875, 0.2104], ["Ge", 0.875, 0.625, 0.2104], ["Ge", 0.0, 0.25, 0.1683], ["Ge", 0.25, 0.0, 0.1683], ["Ge", 0.0, 0.75, 0.1683], ["Ge", 0.25, 0.5, 0.1683], ["Ge", 0.5, 0.25, 0.1683], ["Ge", 0.75, 0.0, 0.1683], ["Ge", 0.5, 0.75, 0.1683], ["Ge", 0.75, 0.5, 0.1683], ["Ge", 0.125, 0.125, 0.1262], ["Ge", 0.375, 0.375, 0.1262], ["Ge", 0.125, 0.625, 0.1262], ["Ge", 0.375, 0.875, 0.1262], ["Ge", 0.625, 0.125, 0.1262], ["Ge", 0.875, 0.375, 0.1262], ["Ge", 0.625, 0.625, 0.1262], ["Ge", 0.875, 0.875, 0.1262], ["Ge", 0.996, 0.016, 0.0839], ["Ge", 0.249, 0.2437, 0.0824], ["Ge", 0.9967, 0.4996, 0.0816], ["Ge", 0.2518, 0.7553, 0.0854], ["Ge", 0.4975, 0.0025, 0.0826], ["Ge", 0.736, 0.2592, 0.0868], ["Ge", 0.5005, 0.5044, 0.0827], ["Ge", 0.7505, 0.7423, 0.0831], ["Ge", 0.1217, 0.3682, 0.0387], ["Ge", 0.358, 0.1079, 0.0379], ["Ge", 0.1305, 0.8898, 0.0471], ["Ge", 0.3827, 0.6416, 0.0418], ["Ge", 0.6263, 0.3793, 0.0403], ["Ge", 0.8598, 0.1513, 0.0426], ["Ge", 0.6237, 0.87, 0.0416], ["Ge", 0.8504, 0.5995, 0.0377], ["Ge", 0.0317, 0.2657, 0.9778], ["Ge", 0.2482, 0.9577, 0.9874], ["Ge", 0.9933, 0.7556, 0.0171], ["Ge", 0.2704, 0.4936, 0.0087], ["Ge", 0.4644, 0.2686, 0.004], ["Ge", 0.7741, 0.9853, 0.0069], ["Ge", 0.4862, 0.7785, 0.9921], ["Ge", 0.7808, 0.4206, 0.9906], ["O", 0.8092, 0.2588, 0.631], ["O", 0.8507, 0.3103, 0.8202], ["O", 0.146, 0.1176, 0.5594], ["O", 0.8587, 0.516, 0.8962], ["O", 0.3156, 0.1927, 0.8897], ["P", 0.129, 0.5559, 0.4794], ["O", 0.3976, 0.2485, 0.5678], ["O", 0.6522, 0.2823, 0.8562], ["O", 0.3668, 0.4296, 0.4357], ["O", 0.0079, 0.166, 0.842], ["O", 0.7572, 0.263, 0.4734], ["O", 0.6103, 0.1142, 0.4382], ["O", 0.2255, 0.3406, 0.7414], ["O", 0.8731, 0.8968, 0.8053], ["O", 0.3945, 0.4064, 0.0004], ["O", 0.433, 0.6174, 0.6436], ["Si", 0.2137, 0.1286, 0.6708], ["O", 0.9637, 0.3241, 0.9338], ["O", 0.9012, 0.1497, 0.6896], ["O", 0.7845, 0.3359, 0.6996], ["O", 0.1544, 0.6281, 0.5138], ["O", 0.9347, 0.7146, 0.7608], ["Si", 0.5557, 0.4042, 0.7508], ["O", 0.3558, 0.8493, 0.9769], ["Si", 0.7187, 0.3597, 0.8228], ["O", 0.0688, 0.4451, 0.8774], ["O", 0.9133, 0.899, 0.9891], ["O", 0.8818, 0.2787, 0.0082], ["O", 0.6394, 0.4953, 0.5891], ["Si", 0.6084, 0.7793, 0.9009], ["O", 0.0222, 0.5369, 0.9489], ["O", 0.4682, 0.4986, 0.7756], ["O", 0.5727, 0.3171, 0.5187], ["O", 0.0326, 0.7054, 0.6277], ["O", 0.7229, 0.0518, 0.5502], ["P", 0.1617, 0.0661, 0.4624], ["P", 0.7196, 0.5333, 0.4628], ["O", 0.7744, 0.8416, 0.5223], ["O", 0.314, 0.2267, 0.68], ["O", 0.4202, 0.8698, 0.7955], ["O", 0.4449, 0.5955, 0.9097], ["O", 0.0104, 0.9995, 0.7621], ["Si", 0.7862, 0.5933, 0.8638], ["P", 0.3225, 0.3594, 0.5774], ["Si", 0.3323, 0.5234, 0.6509], ["O", 0.4217, 0.2383, 0.9512], ["O", 0.2765, 0.0023, 0.6658], ["P", 0.6465, 0.2056, 0.8939], ["P", 0.1896, 0.7309, 0.8196], ["O", 0.6127, 0.758, 0.6312], ["O", 0.1963, 0.2528, 0.9495], ["O", 0.5284, 0.1299, 0.8871], ["O", 0.2384, 0.5428, 0.9585], ["O", 0.3021, 0.0546, 0.946], ["O", 0.5773, 0.8849, 0.5558], ["O", 0.0373, 0.0122, 0.4658], ["O", 0.8525, 0.5567, 0.7205], ["O", 0.4993, 0.8154, 0.8708], ["O", 0.109, 0.7012, 0.984], ["P", 0.4963, 0.7919, 0.5368], ["Si", 0.7558, 0.4736, 0.6978], ["O", 0.9144, 0.9757, 0.917], ["O", 0.4425, 0.9698, 0.4648], ["Si", 0.9966, 0.9801, 0.9565], ["O", 0.2197, 0.0301, 0.4244], ["O", 0.849, 0.1155, 0.7907], ["O", 0.124, 0.9239, 0.9535], ["O", 0.3732, 0.8341, 0.716], ["O", 0.7372, 0.4952, 0.8334], ["Si", 0.1757, 0.4684, 0.8488], ["P", 0.9371, 0.2101, 0.8093], ["O", 0.9925, 0.2633, 0.5843], ["Si", 0.714, 0.3306, 0.5126], ["O", 0.8707, 0.862, 0.4391], ["O", 0.0076, 0.2692, 0.7742], ["O", 0.2404, 0.0023, 0.4962], ["O", 0.1913, 0.7867, 0.6737], ["O", 0.3981, 0.838, 0.6374], ["O", 0.1908, 0.1522, 0.7833], ["O", 0.4232, 0.2055, 0.8244], ["O", 0.2902, 0.8062, 0.4633], ["O", 0.3758, 0.0065, 0.8573], ["O", 0.3659, 0.2559, 0.485], ["O", 0.9804, 0.355, 0.6665], ["O", 0.8706, 0.6826, 0.8386], ["O", 0.743, 0.5286, 0.6542], ["Si", 0.4346, 0.3073, 0.5217], ["P", 0.8747, 0.9912, 0.7697], ["P", 0.51, 0.5748, 0.8107], ["O", 0.8105, 0.7857, 0.6631], ["O", 0.5287, 0.7252, 0.5017], ["P", 0.7229, 0.9232, 0.5508], ["O", 0.3023, 0.4624, 0.8726], ["O", 0.4638, 0.3091, 0.7339], ["O", 0.0686, 0.7892, 0.8193], ["O", 0.7844, 0.6649, 0.5988], ["O", 0.1459, 0.6795, 0.9086], ["P", 0.7494, 0.5333, 0.6078], ["O", 0.6513, 0.2701, 0.9312], ["O", 0.1777, 0.4272, 0.4817], ["O", 0.1416, 0.1744, 0.6319], ["O", 0.5708, 0.7705, 0.947], ["O", 0.2666, 0.8057, 0.8478], ["Si", 0.9294, 0.7657, 0.8058], ["O", 0.1708, 0.6023, 0.8303], ["Si", 0.86, 0.3166, 0.5911], ["O", 0.2272, 0.9491, 0.7576], ["O", 0.7435, 0.1101, 0.8878], ["P", 0.1147, 0.2076, 0.5877], ["O", 0.0363, 0.5176, 0.7623], ["O", 0.36, 0.4291, 0.5401], ["O", 0.1714, 0.6081, 0.4373], ["O", 0.7524, 0.6637, 0.463], ["O", 0.2465, 0.7337, 0.7777], ["Si", 0.1525, 0.2891, 0.7782], ["O", 0.5891, 0.5185, 0.4525], ["O", 0.7369, 0.4752, 0.5038], ["O", 0.6444, 0.3473, 0.7828], ["Si", 0.7728, 0.9935, 0.9153], ["P", 0.1323, 0.6225, 0.9472], ["O", 0.2009, 0.5781, 0.6521], ["O", 0.7617, 0.8834, 0.5967], ["Si", 0.4787, 0.7329, 0.6205], ["P", 0.3398, 0.9113, 0.4856], ["P", 0.7503, 0.7784, 0.6254], ["O", 0.5173, 0.4805, 0.8481], ["O", 0.6007, 0.6612, 0.8029], ["P", 0.4122, 0.5417, 0.8725], ["O", 0.3505, 0.4247, 0.6155], ["O", 0.0503, 0.6482, 0.7019], ["O", 0.1538, 0.1975, 0.4694], ["O", 0.6816, 0.6636, 0.8859], ["O", 0.1826, 0.371, 0.8155], ["Si", 0.3243, 0.8497, 0.7603], ["O", 0.8618, 0.4619, 0.5958], ["O", 0.3958, 0.6263, 0.833], ["Si", 0.3106, 0.8672, 0.6729], ["O", 0.3541, 0.4554, 0.6912], ["O", 0.7209, 0.0207, 0.9589], ["O", 0.4524, 0.7175, 0.5733], ["P", 0.8843, 0.2675, 0.6731], ["O", 0.6288, 0.4837, 0.7201], ["P", 0.1105, 0.6815, 0.6603], ["Si", 0.3994, 0.8713, 0.8434], ["P", 0.3049, 0.1854, 0.9372], ["O", 0.7048, 0.8848, 0.8956], ["O", 0.7878, 0.2949, 0.5508], ["Si", 0.9749, 0.4518, 0.9133], ["Si", 0.1379, 0.0566, 0.7526], ["P", 0.9718, 0.5994, 0.7369], ["O", 0.7972, 0.4654, 0.4325], ["O", 0.7922, 0.9624, 0.7389], ["O", 0.1904, 0.3303, 0.5809], ["O", 0.9936, 0.5395, 0.4689], ["O", 0.0045, 0.111, 0.9752], ["O", 0.3782, 0.8713, 0.5277], ["P", 0.4118, 0.1386, 0.8608], ["O", 0.1328, 0.1133, 0.7093], ["Si", 0.3371, 0.329, 0.7122]]}, "definitions": "The barrier for holes is the channel's valence edge less the insulator's, and that for electrons is the insulator's conduction edge less the channel's. By our own rule, the glass's valence edge passes over one filled level for every 20 anions, which in oxides usually puts it 0.2 to 0.7 eV under the highest, and with nitrogen can put it further. Its conduction edge passes over up to as many empty levels that are spread over fewer than ten atoms.", "run_times": ["r²SCAN and HSE06 on the channel's crystal in our DFT code (8 atoms): 44 s on 16 vCPUs (Intel Xeon).", "melt, quench and vibrations of the glass with PET-MAD, 6 runs (117 atoms): 1,514 to 3,008 s each on 4 vCPUs (AMD EPYC, Intel Xeon).", "r²SCAN relaxation of the glass in our DFT code, 6 runs (117 atoms): 183 to 1,057 s each on 16 vCPUs (AMD EPYC).", "levels of the glass in our DFT code, once with HSE06 and twice with dielectric-dependent PBE0, 6 runs (117 atoms): 254 to 480 s each on 16 vCPUs (AMD EPYC).", "melt and quench of the insulator on the channel with PET-MAD, 10 runs (247 atoms): 1,294 to 3,708 s each on 16 vCPUs (AMD EPYC).", "r²SCAN relaxation of the stack in our DFT code, 10 runs (247 atoms): 324 to 929 s each on 16 vCPUs (AMD EPYC, Intel Xeon)."]}